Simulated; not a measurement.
{"formula": "CoSbS", "space_group": "P2_13", "property": "Bader charges", "method": {"name": "r²SCAN, with Bader's analysis of the density", "program": "our DFT code", "known_error": "In our tests on over 100 crystals, our DFT code's and VASP's mean charges of an element differed by 0.01 e in the median, and by about 0.3 e at most, in perchlorates, where our DFT code's match a calculation with all the electrons."}, "notes": ["A Bader charge is not an oxidation state: in a salt it's usually smaller, and in an alloy it also counts how the atoms share the space.", "Our own script averages the atoms' charges, and gives any maximum of the density on a bond between two like atoms of a non-metal or metalloid to those atoms.", "The values leave out spin–orbit coupling.", "The remaining notes are on the crystal's structure and ground state.", "A real form can lie above another if it is made at high pressure or temperature. DFT can also misrank two forms, as r²SCAN puts rutile above anatase, and hcp Co above bcc."], "caution": "The crystal's structure or ground state is in some doubt; see the notes after the results.", "values": {"mean_charges_e": {"Co": 0.22, "Sb": 0.59, "S": -0.8}, "mean_basin_volumes_Å3": {"Co": 11.5, "Sb": 19.9, "S": 18.2}}, "structure": {"cell": {"a": 5.832}, "sites": [["Co", "4a", 0.017, 0.017, 0.017], ["Sb", "4a", 0.3734, 0.3734, 0.3734], ["S", "4a", 0.6216, 0.6216, 0.6216]], "relaxed_in": "r²SCAN", "starting_structure": "a calculated one from the Materials Project"}, "ground_state": {"method": "r²SCAN", "program": "our DFT code", "energy_above_hull_meV_per_atom": 21, "magnetic_order": "none"}, "notes_on_the_results": {"notes": ["The remaining notes are on the crystal's structure and ground state.", "The crystal lies 21 meV per atom above another structure of this formula, a measured one (COD 9004094) in space group Pbca.", "Without spin–orbit coupling, a narrow gap in r²SCAN of a compound of Sb, Te, Hg or Tl can be too wide as well as too narrow."]}, "run_times": {"this_property": ["Our DFT code, r²SCAN single point with Bader charges (12 atoms, 250 k-points): 25 s on 4 vCPUs (AMD EPYC)."]}}